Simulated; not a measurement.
{"formula": "Na2ZrSb2Se6", "space_group": "C2/m", "property": "orbital make-up of the electronic states", "method": {"name": "r²SCAN+rVV10, with Löwdin's projections of the states", "program": "our DFT code", "known_error": "In our tests on 61 crystals, our DFT code and VASP agreed within 0.05 eV on a centre and 1 point on a share nine times in ten, but another choice of orbitals often changes a share by 10 to 60% of itself, and typically moves a centre by 0.1 eV, or by 0.3 for an early metal's d and 0.7 for a metal's p."}, "notes": ["Our DFT code projects the states on free atoms' orbitals, made orthogonal by Löwdin's method, and our own script averages over energy, so counts and shares are approximate.", "A shell's centre is the mean energy of the middle 80% of its filled states, over all its element's atoms, and its marks are the means around their 10% and 90% points. Its count includes its share of the bonds, so a formally empty shell has one too.", "Energies are from the valence-band top, and states are counted down to −17 eV. A shell may have gaps between its marks, so its centre is a mean and needn't be a level. Weight in a distant band can pull a mark far out, and the centre too.", "The shares of the highest filled and the lowest empty state are means over any states that are degenerate with them. Those within 0.3 eV can differ, since a flatter band nearby can outweigh that state.", "The rest of the states lies in shells that aren't named, such as most elements' outer s, or in no orbital, as between the atoms. Most metals' empty p shells aren't projected on, so their neighbours' counts and shares take in part of that weight.", "These states are calculated without spin–orbit coupling, which would split Sb 5p and Se 4p.", "The remaining notes are on the crystal's structure and ground state.", "The gap in r²SCAN+rVV10 is typically 20 to 30% too narrow, by our tests."], "values": {"filled_shells": {"Zr 4d": {"electrons_per_atom": 2.6, "centre_eV": null, "lower_mark_eV": null, "upper_mark_eV": -1.1}, "Sb 5s": {"electrons_per_atom": 1.9, "centre_eV": -8.43, "lower_mark_eV": -12.9, "upper_mark_eV": -1.0}, "Sb 5p": {"electrons_per_atom": 2.4, "centre_eV": null, "lower_mark_eV": null, "upper_mark_eV": -2.7}, "Se 4p": {"electrons_per_atom": 4.7, "centre_eV": -2.78, "lower_mark_eV": -5.0, "upper_mark_eV": -1.2}}, "shares_within_0.3_eV_of_the_valence_band_top_percent": {"Se 4p": 74, "Sb 5s": 18, "Zr 4d": 4, "Sb 5p": 2, "the rest": 2}, "shares_within_0.3_eV_of_the_conduction_band_bottom_percent": {"Zr 4d": 65, "Sb 5p": 22, "Se 4p": 7, "the rest": 6}, "shares_of_the_highest_filled_state_percent": {"Se 4p": 78, "Sb 5s": 19, "the rest": 2}, "shares_of_the_lowest_empty_state_percent": {"Zr 4d": 65, "Sb 5p": 27, "Se 4p": 4, "the rest": 4}}, "structure": {"cell": {"a": 7.031, "b": 12.043, "c": 7.277, "beta": 109.63}, "sites": [["Na", "4g", 0, 0.1719, 0], ["Zr", "2c", 0, 0, 0.5], ["Sb", "4h", 0, 0.3307, 0.5], ["Se", "4i", 0.2352, 0, 0.2736], ["Se", "8j", 0.2394, 0.1595, 0.728]], "relaxed_in": "r²SCAN+rVV10", "starting_structure": "a calculated one from the Alexandria database"}, "ground_state": {"method": "r²SCAN+rVV10", "program": "our DFT code", "energy_above_hull_meV_per_atom": 10, "magnetic_order": "none"}, "notes_on_the_results": {"notes": ["Part of Zr 4d lies far down, among the s bands, which pull its lower mark down to −9.5 eV, and can pull its centre too, which comes out at −3.20 eV, so neither is given as a value.", "Part of Sb 5p lies far down, among the s bands, which pull its lower mark down to −11.7 eV, and can pull its centre too, which comes out at −4.82 eV, so neither is given as a value."]}, "run_times": {"this_property": ["Our DFT code, r²SCAN+rVV10 single point with density of states (11 atoms, 100 k-points, 800-point k-mesh for the density of states): 25 s on 16 vCPUs (AMD EPYC)."]}}